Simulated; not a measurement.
{"formula": "SrNiRuO6", "space_group": "C2", "property": "magnetic ground state among collinear orders", "method": {"name": "r²SCAN+U (U = 2.4 eV on Ni)", "program": "dft", "known_error": "On oxides and halides with a U in our tests, it told rightly whether a magnet has a net moment or is an antiferromagnet in 158 of 184, missed measured ordered moments by 0.3 μB on average, and gave an order to 10 of 11 that really have none. Its competing phases and elements may have used one too. Put on one zero, their energies agreed within 0.13 meV per atom in nine of ten, but about one magnetic run in fifty ended in another state."}, "notes": ["The moments are spins alone, and a site's is that within a sphere whose radius is about 0.4 of its atom's shortest bond. That holds only a third to three quarters of a 4d or 5d ion's spin.", "A label such as O1 counts that element's sites, in the structure's order."], "caution": "Some of these results are doubtful; see the notes after them.", "structure": {"cell": {"a": 4.941, "b": 8.76, "c": 5.373, "beta": 91.28}, "sites": [["Sr", "2a", 0, 0, 0], ["Ni", "2b", 0, 0.3349, 0.5], ["Ru", "2b", 0, 0.6626, 0.5], ["O", "4c", 0.1197, 0.4965, 0.3062], ["O", "4c", 0.1898, 0.8134, 0.3028], ["O", "4c", 0.1877, 0.1983, 0.3045]], "relaxed_in": "r²SCAN+U (U = 2.4 eV on Ni)", "starting_structure": "a calculated one from the Alexandria database"}, "values": {"magnetic_order": "ferromagnetic", "kind_of_order_is_decided_in_this_method": false, "net_moment_μB_per_formula_unit": 2.0, "magnetisation_T": 0.2, "site_moments_μB": {"Ni": 0.04, "Ru": 0.95, "O1": 0.1, "O2": 0.15}, "list_of_orders": [{"order": "parallel spins", "energy_meV_per_magnetic_atom": 0}, {"order": "spins opposed in none of the Ru–Ru pairs at 4.94 Å, none at 5.03 Å and all at 5.37 Å", "energy_meV_per_magnetic_atom": 0.5}, {"order": "spins opposed in none of the Ru–Ru pairs at 4.94 Å, half at 5.03 Å and all at 5.37 Å", "energy_meV_per_magnetic_atom": 4.7}, {"order": "spins opposed in none of the Ru–Ru pairs at 4.94 Å, all at 5.03 Å and all at 5.37 Å", "energy_meV_per_magnetic_atom": 8.7}, {"order": "spins opposed in all of the Ru–Ru pairs at 4.94 Å, half at 5.03 Å and all at 5.37 Å", "energy_meV_per_magnetic_atom": 11.0}]}, "ground_state": {"method": "r²SCAN+U", "program": "dft", "energy_above_hull_meV_per_atom": 74}, "notes_on_the_results": {"notes": ["By their coarse meshes of k-points, the list's energies can be several meV off.", "The magnetic order is undecided, since the lowest states are too close to rank with confidence. One of them has opposed spins and no net moment, and the values are for another.", "This is the lowest state found from nine collinear starts. The list's distances and energies, per Ru, are from rougher runs with fewer k-points, on the structure relaxed from parallel spins. With the two compared states relaxed and with the full k-points, the best other state lies 0.4 meV per Ru higher. The list leaves out further states, from +13.6 up.", "The crystal has moments on Ru, which has no U, and in our tests on such compounds so narrow a gap in r²SCAN+U was typically a seventh of HSE06's.", "The ground state leaves out spin–orbit coupling, which is strong on Ru, and can change or remove the moments, and with them the order and any gap."]}}